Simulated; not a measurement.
{"series": "dissociative adsorption, as the top layers change (reaction: SiH₄(g) → SiH₃* + H*; crystal: Ge; face: (001)-2×1; cover of the other sites: none; site: the two atoms of one dimer)", "what_changes": "the top layers", "about": "These values are gathered from the members' own records, and the series may have further members that aren't given here. A pair of members is compared in the methods that have both. The methods disagree on it if two put it in opposite orders, each by more than any stated margin, and it's otherwise too close to tell if one is within that margin. Signs are counted likewise. A percentage is null where the mean size is within the margin. Agreement between methods doesn't show that they're right.", "quantities": [{"quantity": "the barrier from the lowest earlier minimum on the surface to the saddle, in eV", "methods_and_checks": ["Plane-wave PAW DFT on slabs in the DFT code, with no zero-point terms. A learned potential proposed the structures, r²SCAN+rVV10 converged them, and any other method is a single point on those. This sort of step missed our check against measurements. Against 3 measured activation energies of hydrides' and HCl's sticking on Si(001) and Ge(001), with zero-point terms added and the lowest of our mechanisms for each, r²SCAN+rVV10 was off by 0.33 eV on average (98% of their mean size), and too low in each. On the same structures the error was 0.26 eV (77%) in HSE06-D3(BJ), 0.21 eV (62%) in rev-vdW-DF2, 0.19 eV (57%) in RPBE. An apparent activation energy of sticking is only a rough measure of the saddle's energy from the gas. RPBE has no dispersion term, so can put a state that dispersion binds, as it does a large adsorbed molecule, far too high. The methods' agreement is therefore also counted without it."], "members": [{"member": "the crystal's own, at the two atoms of one dimer (bare Ge and bare Ge)", "r²SCAN+rVV10": 0.57, "HSE06-D3(BJ)": 0.68, "rev-vdW-DF2": 0.68, "RPBE": 0.54}, {"member": "with its top layer of Si, at the two atoms of one dimer (bare Si and bare Si)", "r²SCAN+rVV10": 0.19, "HSE06-D3(BJ)": 0.21, "rev-vdW-DF2": 0.27, "RPBE": 0.26}], "agreement": {"margin": 0.03, "all methods but RPBE": {"on_each_member's_sign": {"agree": 2, "disagree": 0}, "on_each_pair's_order": {"agree": 1, "disagree": 0}}, "all methods": {"on_each_member's_sign": {"agree": 2, "disagree": 0}, "on_each_pair's_order": {"agree": 1, "disagree": 0}}, "HSE06-D3(BJ) against r²SCAN+rVV10": {"on_each_member's_sign": {"agree": 2, "disagree": 0}, "on_each_pair's_order": {"agree": 1, "disagree": 0}, "mean_difference": 0.065, "mean_absolute_difference_as_percent_of_the_mean_size": 17.1, "mean_absolute_difference_in_changes_between_members_as_percent_of_their_mean_size": 23.7}, "rev-vdW-DF2 against r²SCAN+rVV10": {"on_each_member's_sign": {"agree": 2, "disagree": 0}, "on_each_pair's_order": {"agree": 1, "disagree": 0}, "mean_difference": 0.095, "mean_absolute_difference_as_percent_of_the_mean_size": 25.0, "mean_absolute_difference_in_changes_between_members_as_percent_of_their_mean_size": 7.9}, "RPBE against r²SCAN+rVV10": {"on_each_member's_sign": {"agree": 2, "disagree": 0}, "on_each_pair's_order": {"agree": 1, "disagree": 0}, "mean_difference": 0.02, "mean_absolute_difference_as_percent_of_the_mean_size": 13.2, "mean_absolute_difference_in_changes_between_members_as_percent_of_their_mean_size": 26.3}}}, {"quantity": "the largest rise on the whole way from the reactants to the products, any desorption included, in eV", "methods_and_checks": ["Plane-wave PAW DFT on slabs in the DFT code, with no zero-point terms. A learned potential proposed the structures, r²SCAN+rVV10 converged them, and any other method is a single point on those. This sort of step missed our check against measurements. Against 3 measured activation energies of hydrides' and HCl's sticking on Si(001) and Ge(001), with zero-point terms added and the lowest of our mechanisms for each, r²SCAN+rVV10 was off by 0.33 eV on average (98% of their mean size), and too low in each. On the same structures the error was 0.26 eV (77%) in HSE06-D3(BJ), 0.21 eV (62%) in rev-vdW-DF2, 0.19 eV (57%) in RPBE. An apparent activation energy of sticking is only a rough measure of the saddle's energy from the gas. RPBE has no dispersion term, so can put a state that dispersion binds, as it does a large adsorbed molecule, far too high. The methods' agreement is therefore also counted without it."], "members": [{"member": "the crystal's own, at the two atoms of one dimer (bare Ge and bare Ge)", "r²SCAN+rVV10": 0.57, "HSE06-D3(BJ)": 0.68, "rev-vdW-DF2": 0.68, "RPBE": 0.75}, {"member": "with its top layer of Si, at the two atoms of one dimer (bare Si and bare Si)", "r²SCAN+rVV10": 0.19, "HSE06-D3(BJ)": 0.21, "rev-vdW-DF2": 0.27, "RPBE": 0.3}], "agreement": {"margin": 0.03, "all methods but RPBE": {"on_each_member's_sign": {"agree": 2, "disagree": 0}, "on_each_pair's_order": {"agree": 1, "disagree": 0}}, "all methods": {"on_each_member's_sign": {"agree": 2, "disagree": 0}, "on_each_pair's_order": {"agree": 1, "disagree": 0}}, "HSE06-D3(BJ) against r²SCAN+rVV10": {"on_each_member's_sign": {"agree": 2, "disagree": 0}, "on_each_pair's_order": {"agree": 1, "disagree": 0}, "mean_difference": 0.065, "mean_absolute_difference_as_percent_of_the_mean_size": 17.1, "mean_absolute_difference_in_changes_between_members_as_percent_of_their_mean_size": 23.7}, "rev-vdW-DF2 against r²SCAN+rVV10": {"on_each_member's_sign": {"agree": 2, "disagree": 0}, "on_each_pair's_order": {"agree": 1, "disagree": 0}, "mean_difference": 0.095, "mean_absolute_difference_as_percent_of_the_mean_size": 25.0, "mean_absolute_difference_in_changes_between_members_as_percent_of_their_mean_size": 7.9}, "RPBE against r²SCAN+rVV10": {"on_each_member's_sign": {"agree": 2, "disagree": 0}, "on_each_pair's_order": {"agree": 1, "disagree": 0}, "mean_difference": 0.145, "mean_absolute_difference_as_percent_of_the_mean_size": 38.2, "mean_absolute_difference_in_changes_between_members_as_percent_of_their_mean_size": 18.4}}}, {"quantity": "the saddle's energy from the gas, in eV", "methods_and_checks": ["Plane-wave PAW DFT on slabs in the DFT code, with no zero-point terms. A learned potential proposed the structures, r²SCAN+rVV10 converged them, and any other method is a single point on those. This sort of step missed our check against measurements. Against 3 measured activation energies of hydrides' and HCl's sticking on Si(001) and Ge(001), with zero-point terms added and the lowest of our mechanisms for each, r²SCAN+rVV10 was off by 0.33 eV on average (98% of their mean size), and too low in each. On the same structures the error was 0.26 eV (77%) in HSE06-D3(BJ), 0.21 eV (62%) in rev-vdW-DF2, 0.19 eV (57%) in RPBE. An apparent activation energy of sticking is only a rough measure of the saddle's energy from the gas. RPBE has no dispersion term, so can put a state that dispersion binds, as it does a large adsorbed molecule, far too high. The methods' agreement is therefore also counted without it."], "members": [{"member": "the crystal's own, at the two atoms of one dimer (bare Ge and bare Ge)", "r²SCAN+rVV10": 0.2, "HSE06-D3(BJ)": 0.2, "rev-vdW-DF2": 0.4, "RPBE": 0.75}, {"member": "with its top layer of Si, at the two atoms of one dimer (bare Si and bare Si)", "r²SCAN+rVV10": -0.19, "HSE06-D3(BJ)": -0.25, "rev-vdW-DF2": -0.03, "RPBE": 0.3}], "agreement": {"margin": 0.03, "all methods but RPBE": {"on_each_member's_sign": {"agree": 1, "disagree": 0, "too_close_to_tell": 1}, "on_each_pair's_order": {"agree": 1, "disagree": 0}}, "all methods": {"on_each_member's_sign": {"agree": 1, "disagree": 1}, "on_each_pair's_order": {"agree": 1, "disagree": 0}}, "HSE06-D3(BJ) against r²SCAN+rVV10": {"on_each_member's_sign": {"agree": 2, "disagree": 0}, "on_each_pair's_order": {"agree": 1, "disagree": 0}, "mean_difference": -0.03, "mean_absolute_difference_as_percent_of_the_mean_size": 15.4, "mean_absolute_difference_in_changes_between_members_as_percent_of_their_mean_size": 15.4}, "rev-vdW-DF2 against r²SCAN+rVV10": {"on_each_member's_sign": {"agree": 1, "disagree": 0, "too_close_to_tell": 1}, "on_each_pair's_order": {"agree": 1, "disagree": 0}, "mean_difference": 0.18, "mean_absolute_difference_as_percent_of_the_mean_size": 92.3, "mean_absolute_difference_in_changes_between_members_as_percent_of_their_mean_size": 10.3}, "RPBE against r²SCAN+rVV10": {"on_each_member's_sign": {"agree": 1, "disagree": 1}, "on_each_pair's_order": {"agree": 1, "disagree": 0}, "mean_difference": 0.52, "mean_absolute_difference_as_percent_of_the_mean_size": 266.7, "mean_absolute_difference_in_changes_between_members_as_percent_of_their_mean_size": 15.4}}}, {"quantity": "the adsorption energy, in eV", "methods_and_checks": ["Plane-wave PAW DFT on slabs in the DFT code, with no zero-point terms. A learned potential proposed the structures, r²SCAN+rVV10 converged them, and any other method is a single point on those. This sort of step missed our check against measurements. Against 3 measured activation energies of hydrides' and HCl's sticking on Si(001) and Ge(001), with zero-point terms added and the lowest of our mechanisms for each, r²SCAN+rVV10 was off by 0.33 eV on average (98% of their mean size), and too low in each. On the same structures the error was 0.26 eV (77%) in HSE06-D3(BJ), 0.21 eV (62%) in rev-vdW-DF2, 0.19 eV (57%) in RPBE. An apparent activation energy of sticking is only a rough measure of the saddle's energy from the gas. RPBE has no dispersion term, so can put a state that dispersion binds, as it does a large adsorbed molecule, far too high. The methods' agreement is therefore also counted without it."], "members": [{"member": "the crystal's own, at the two atoms of one dimer (bare Ge and bare Ge)", "r²SCAN+rVV10": -0.37, "HSE06-D3(BJ)": -0.48, "rev-vdW-DF2": -0.28, "RPBE": 0.21}, {"member": "with its top layer of Si, at the two atoms of one dimer (bare Si and bare Si)", "r²SCAN+rVV10": -0.38, "HSE06-D3(BJ)": -0.45, "rev-vdW-DF2": -0.3, "RPBE": 0.04}], "agreement": {"margin": 0.03, "all methods but RPBE": {"on_each_member's_sign": {"agree": 2, "disagree": 0}, "on_each_pair's_order": {"agree": 0, "disagree": 0, "too_close_to_tell": 1}}, "all methods": {"on_each_member's_sign": {"agree": 0, "disagree": 2}, "on_each_pair's_order": {"agree": 0, "disagree": 0, "too_close_to_tell": 1}}, "HSE06-D3(BJ) against r²SCAN+rVV10": {"on_each_member's_sign": {"agree": 2, "disagree": 0}, "on_each_pair's_order": {"agree": 0, "disagree": 0, "too_close_to_tell": 1}, "mean_difference": -0.09, "mean_absolute_difference_as_percent_of_the_mean_size": 24.0, "mean_absolute_difference_in_changes_between_members_as_percent_of_their_mean_size": null}, "rev-vdW-DF2 against r²SCAN+rVV10": {"on_each_member's_sign": {"agree": 2, "disagree": 0}, "on_each_pair's_order": {"agree": 0, "disagree": 0, "too_close_to_tell": 1}, "mean_difference": 0.085, "mean_absolute_difference_as_percent_of_the_mean_size": 22.7, "mean_absolute_difference_in_changes_between_members_as_percent_of_their_mean_size": null}, "RPBE against r²SCAN+rVV10": {"on_each_member's_sign": {"agree": 0, "disagree": 2}, "on_each_pair's_order": {"agree": 0, "disagree": 0, "too_close_to_tell": 1}, "mean_difference": 0.5, "mean_absolute_difference_as_percent_of_the_mean_size": 133.3, "mean_absolute_difference_in_changes_between_members_as_percent_of_their_mean_size": null}}}, {"quantity": "the reaction energy, in eV", "methods_and_checks": ["Plane-wave PAW DFT on slabs in the DFT code, with no zero-point terms. A learned potential proposed the structures, r²SCAN+rVV10 converged them, and any other method is a single point on those. This sort of step missed our check against measurements. Against 3 measured activation energies of hydrides' and HCl's sticking on Si(001) and Ge(001), with zero-point terms added and the lowest of our mechanisms for each, r²SCAN+rVV10 was off by 0.33 eV on average (98% of their mean size), and too low in each. On the same structures the error was 0.26 eV (77%) in HSE06-D3(BJ), 0.21 eV (62%) in rev-vdW-DF2, 0.19 eV (57%) in RPBE. An apparent activation energy of sticking is only a rough measure of the saddle's energy from the gas. RPBE has no dispersion term, so can put a state that dispersion binds, as it does a large adsorbed molecule, far too high. The methods' agreement is therefore also counted without it."], "members": [{"member": "the crystal's own, at the two atoms of one dimer (bare Ge and bare Ge)", "r²SCAN+rVV10": -1.54, "HSE06-D3(BJ)": -1.6, "rev-vdW-DF2": -1.16, "RPBE": -0.83}, {"member": "with its top layer of Si, at the two atoms of one dimer (bare Si and bare Si)", "r²SCAN+rVV10": -2.3, "HSE06-D3(BJ)": -2.34, "rev-vdW-DF2": -1.98, "RPBE": -1.65}], "agreement": {"margin": 0.03, "all methods but RPBE": {"on_each_member's_sign": {"agree": 2, "disagree": 0}, "on_each_pair's_order": {"agree": 1, "disagree": 0}}, "all methods": {"on_each_member's_sign": {"agree": 2, "disagree": 0}, "on_each_pair's_order": {"agree": 1, "disagree": 0}}, "HSE06-D3(BJ) against r²SCAN+rVV10": {"on_each_member's_sign": {"agree": 2, "disagree": 0}, "on_each_pair's_order": {"agree": 1, "disagree": 0}, "mean_difference": -0.05, "mean_absolute_difference_as_percent_of_the_mean_size": 2.6, "mean_absolute_difference_in_changes_between_members_as_percent_of_their_mean_size": 2.6}, "rev-vdW-DF2 against r²SCAN+rVV10": {"on_each_member's_sign": {"agree": 2, "disagree": 0}, "on_each_pair's_order": {"agree": 1, "disagree": 0}, "mean_difference": 0.35, "mean_absolute_difference_as_percent_of_the_mean_size": 18.2, "mean_absolute_difference_in_changes_between_members_as_percent_of_their_mean_size": 7.9}, "RPBE against r²SCAN+rVV10": {"on_each_member's_sign": {"agree": 2, "disagree": 0}, "on_each_pair's_order": {"agree": 1, "disagree": 0}, "mean_difference": 0.68, "mean_absolute_difference_as_percent_of_the_mean_size": 35.4, "mean_absolute_difference_in_changes_between_members_as_percent_of_their_mean_size": 7.9}}}]}